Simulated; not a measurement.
{"formula": "Cs2Co3S4", "space_group": "Ibam", "property": "altermagnetism and spin splitting", "method": {"name": "r²SCAN", "program": "dft", "known_error": "Its classing of a given order agreed with a second analysis for all 137 antiferromagnets in our tests, so it is as sure as the calculated order and structure."}, "notes": ["These values belong to the calculated collinear order, which may well not be the real one, and another order would have others.", "The remaining notes are on the crystal's structure and ground state.", "r²SCAN's large moments can open a gap in a chalcogenide or pnictide of Fe, Co or Ni that is really a metal, as FeSe is, though a real gap may also be over twice as wide.", "r²SCAN can choose the wrong magnetic order, or give one to a crystal that really has none."], "caution": "The crystal's structure or ground state is in some doubt; see the notes after the results.", "structure": {"cell": {"a": 5.679, "b": 11.233, "c": 13.86}, "sites": [["Cs", "8j", 0.2357, 0.3789, 0], ["Co", "4a", 0, 0, 0.25], ["Co", "8g", 0, 0.2656, 0.25], ["S", "16k", 0.2233, 0.133, 0.1616]], "relaxed_in": "r²SCAN", "starting_structure": "a measured one from the Crystallography Open Database"}, "values": {"is_altermagnet": false, "largest_spin_moment_within_a_sphere_μB": 2.26, "best_other_order_less_best_altermagnet_meV_per_magnetic_atom": -70}, "ground_state": {"method": "r²SCAN", "program": "dft", "energy_above_hull_meV_per_atom": 0, "magnetic_order": "antiferromagnetic"}, "notes_on_the_results": {"notes": ["In the calculated order, spins are opposed in all of the Co2–Co2 pairs at 2.86 Å and in all of the Co1–Co2 pairs at 2.98 Å. An element's sites are numbered as they come in the structure. The real crystal's pattern can be another.", "It isn't an altermagnet, since an inversion takes one spin's atoms to the other's, which makes the two spins' bands the same at every k-point. Of the orders that were searched, the best altermagnet lies 70 meV per Co higher. That compares the best order of each sort on the structure and k-points of the search's rougher runs, and so leaves out what each gains by relaxing.", "The remaining notes are on the crystal's structure and ground state.", "Learned potentials relaxed some other structures of this formula and put them higher, and DFT didn't calculate them, so one may still be lower.", "A non-collinear magnetic order, of which none was calculated, is likely to be lower."]}}